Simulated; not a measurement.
{"formula": "RaSrMnAmO6", "space_group": "F-43m", "property": "effective masses", "method": {"name": "r²SCAN+U without spin–orbit coupling or phonons, as the bare bands' conductivity masses, averaged over each edge's carriers at 300 K", "program": "The DFT code and BoltzTraP2 26.3.1", "known_error": "We have no test on magnets or on f bands, whose masses depend strongly on the functional and the U."}, "notes": ["The distance to the next band is the least at one k-point, among the states within 0.1 eV of the edge.", "The masses are averaged over magnetic domains.", "The moments are held in their order, which a real crystal may have lost at 300 K. Another order, even of nearly the same energy, can halve or double a heavy mass.", "These masses can depend strongly on the U, and with the same U two codes differed by a quarter in one of our tests. Real carriers in such a crystal may hop as small polarons, which are left out.", "In reality an actinide's 5f bands are much changed by spin–orbit coupling and by correlation, which are left out, so the figures for any edge that is made of them are only a rough guide.", "The remaining notes are on the crystal's structure and ground state.", "Nearly all the compounds of Am and Ra from which the hull is built are copies of like elements' compounds, so a missing competing phase is likelier than usual.", "A partly filled 5f shell has several states in r²SCAN, and a calculation can end in one that is up to 0.1 eV per atom above the lowest, with another gap and another ranking of the magnetic orders. In our tests against measurement, r²SCAN bound trivalent americium too weakly, by about 0.8 eV for each Am atom, and tetravalent by 0.4. So it can make americium divalent where it really isn't.", "The ground state's moments on americium are the spins alone, without the orbital moments that spin–orbit coupling brings. In trivalent americium, the usual kind, the orbital moment cancels the spin, so americium may really have no moment.", "r²SCAN puts the filled 5f levels of americium too high and the empty ones too low, so the real gap may be much wider than r²SCAN's, as it was by 1.5 to 2 eV in our tests of three dioxides.", "r²SCAN+U can choose the wrong magnetic order, or give one to a crystal that really has none."], "caution": "Some of these results are doubtful; see the notes after them.", "structure": {"cell": {"a": 8.242}, "sites": [["Ra", "4a", 0, 0, 0], ["Sr", "4b", 0.5, 0.5, 0.5], ["Mn", "4c", 0.25, 0.25, 0.25], ["Am", "4d", 0.75, 0.75, 0.75], ["O", "24g", 0.0157, 0.25, 0.25]], "relaxed_in": "r²SCAN+U (U = 1.7 eV on Mn)", "starting_structure": "a guess, made by putting other elements into another crystal's structure, with its cell estimated from like compounds, by learned potentials and a fit to DFT's volumes"}, "values": {"electron_mass_mₑ": 2.5, "electron_density_of_states_mass_mₑ": 7.4, "effective_density_of_conduction_states_at_300_K_per_cm3": 5.1e+20, "distance_to_the_next_conduction_band_of_its_spin_eV": 0.07, "hole_mass_mₑ": 0.44, "hole_density_of_states_mass_mₑ": 2.2, "effective_density_of_valence_states_at_300_K_per_cm3": 7.9e+19, "distance_to_the_next_valence_band_of_its_spin_eV": 0.41}, "ground_state": {"method": "r²SCAN+U", "program": "dft", "energy_above_hull_meV_per_atom": 75, "magnetic_order": "antiferromagnetic"}, "notes_on_the_results": {"notes": ["The gap of these bands, 0.54 eV, is well under HSE06's, 2.11, so their edges may be other states than the real ones, or have other shapes.", "The real crystal may be a metal, without these band edges.", "The magnetic cell is twice as large as the crystal's primitive cell. That folds the bands, so the next band can be the same one, brought from another wavevector.", "The remaining notes are on the crystal's structure and ground state.", "Another structure of this formula, one built by analogy with a form of BaSrNdMnO₆, in space group C2/c, lies 6 meV per atom below the crystal.", "In its magnetic order, a distortion strains the crystal by up to 1.0% and shifts atoms by up to 0.01 Å, which is averaged out in the structure that is given."]}, "run_times": {"this_property": ["r²SCAN+U single point with band energies, 7 runs (20 atoms, 150 k-points, spin-polarised): from 27 s (bands at 1 k-point) to 3.8 min (bands at 320 k-points) on 16 vCPUs (Intel Xeon), summing to 16 min.", "BoltzTraP2, band interpolation and Boltzmann transport (20 atoms, 8 bands, 688 irreducible k-points): 23 s on 4 vCPUs (Intel Xeon).", "Together these used 4.3 vCPU-hours."]}}